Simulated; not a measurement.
{"formula": "Mg6Pt5Ag", "space_group": "P2/m", "property": "orbital make-up of the electronic states", "method": {"name": "r²SCAN, with Löwdin's projections of the states", "program": "our DFT code", "known_error": "In our tests on 61 crystals, our DFT code and VASP agreed within 0.05 eV on a centre and 1 point on a share nine times in ten, but another choice of orbitals often changes a share by 10 to 60% of itself, and typically moves a centre by 0.1 eV, or by 0.3 for an early metal's d and 0.7 for a metal's p."}, "notes": ["Our DFT code projects the states on free atoms' orbitals, made orthogonal by Löwdin's method, and our own script averages over energy, so counts and shares are approximate.", "A shell's centre is the mean energy of the middle 80% of its filled states, over all its element's atoms, and its marks are the means around their 10% and 90% points. Its count includes its share of the bonds, so a formally empty shell has one too.", "Energies are from the Fermi level, and states are counted down to −12 eV. A shell may have gaps between its marks, so its centre is a mean and needn't be a level. Weight in a distant band can pull a mark far out, and the centre too.", "Densities of states are of both spins, and are converged to about 5%, except beside narrow peaks and in dips. Those at the Fermi level are averaged over about 0.1 eV, so beside a steep edge they take in its tail.", "These states are calculated without spin–orbit coupling, which would split Pt 5d."], "caution": "Some of these results are doubtful; see the notes after them.", "values": {"filled_shells": {"Pt 5d": {"electrons_per_atom": 9.4, "centre_eV": -3.38, "lower_mark_eV": -5.0, "upper_mark_eV": -2.0}, "Ag 4d": {"electrons_per_atom": 9.9, "centre_eV": -5.64, "lower_mark_eV": -6.2, "upper_mark_eV": -4.0}}, "states_at_the_fermi_level_per_eV_per_atom": 0.22, "mean_states_per_eV_per_atom_in_ranges_from_the_fermi_level": {"−1.5 to 0 eV": 0.26, "−0.3 to 0 eV": 0.23, "0 to 0.3 eV": 0.25, "0 to 1.5 eV": 0.29}, "shares_at_the_fermi_level_percent": {"Pt 5d": 23, "Ag 4d": 1, "the rest": 76}, "states_at_the_fermi_level_per_eV_per_atom_of_its_element": {"Pt 5d": 0.12, "Ag 4d": 0.036}}, "structure": {"cell": {"a": 4.627, "b": 5.975, "c": 6.958, "beta": 99.61}, "sites": [["Mg", "2i", 0, 0.243, 0], ["Mg", "4o", 0.3211, 0.2465, 0.6571], ["Pt", "1d", 0.5, 0, 0], ["Pt", "2m", 0.1736, 0, 0.3278], ["Pt", "2n", 0.1698, 0.5, 0.3259], ["Ag", "1e", 0.5, 0.5, 0]], "relaxed_in": "r²SCAN", "starting_structure": "a calculated one from the Alexandria database"}, "ground_state": {"method": "r²SCAN", "program": "our DFT code", "energy_above_hull_meV_per_atom": 7, "magnetic_order": "none"}, "notes_on_the_results": {"notes": ["Within 1.5 eV of the Fermi level the density of states, per eV and atom and averaged over about 0.1 eV, is highest (0.36) at the lower end of that range. Within 1.5 eV of the Fermi level it is lowest (0.22) at −0.05 eV.", "The rest of the states lies in shells that aren't named, such as most elements' outer s, or in no orbital, as between the atoms. At the Fermi level it is so large that the named shells are a poor description. Most metals' empty p shells aren't projected on, so their neighbours' counts and shares take in part of that weight."]}, "run_times": {"this_property": ["Our DFT code, r²SCAN single point with density of states (12 atoms, 240 k-points, 1,650-point k-mesh for the density of states): 36 s on 16 vCPUs (AMD EPYC)."]}}